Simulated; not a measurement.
{"formula": "La2ZrN2Se2", "space_group": "I4/mmm", "property": "band gap", "method": {"name": "HSE06, without phonons or spin–orbit coupling, but for the values that name the coupling", "program": "dft", "known_error": "In our tests on 150 semiconductors to which it gave 1 to 4 eV, HSE06 missed the measured gap by 0.3 eV on average, and was up to about 1 eV too narrow in ionic ones."}, "notes": ["In our tests on 16 gaps under 4 eV, HSE06 with the coupling was 0.2 eV narrower than measured on average, and it can be 1 eV narrower in an ionic crystal."], "structure": {"cell": {"a": 4.3, "c": 15.419}, "sites": [["La", "4e", 0, 0, 0.3863], ["Zr", "2a", 0, 0, 0], ["N", "4c", 0, 0.5, 0], ["Se", "4e", 0, 0, 0.1784]], "relaxed_in": "r²SCAN", "starting_structure": "a calculated one from the Alexandria database"}, "values": {"band_gap_eV": 1.56, "gap_type": "direct", "valence_top_at": "Γ", "conduction_bottom_at": "Γ", "least_direct_gap_eV": 1.56, "band_gap_with_spin_orbit_eV": 1.49}, "ground_state": {"method": "r²SCAN", "program": "dft", "energy_above_hull_meV_per_atom": 39, "band_gap_eV": 0.99, "magnetic_order": "none"}, "notes_on_the_results": {"notes": ["The gap with spin–orbit coupling is HSE06's, less the 0.07 eV that the coupling takes from the gap in r²SCAN on this structure."]}, "run_times": {"this_property": ["HSE06 single point with band energies (7 atoms, 147 k-points, bands at 2 k-points): 21 s on 16 vCPUs (AMD EPYC).", "r²SCAN+SOC single point with band energies (7 atoms, 100 k-points, with a search for the band edges over many further k-points): 25 s on 16 vCPUs (AMD EPYC).", "Together these used 12 vCPU-minutes.", "Of these, the runs added for a study of the band edges with spin–orbit coupling (methods run: r²SCAN+SOC) used 6.7 vCPU-minutes.", "A calculation may also rest on runs that weren't added for it."]}}